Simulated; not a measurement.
{"formula": "CrReO4", "space_group": "C2/m", "property": "Bader charges", "method": {"name": "r²SCAN+U (U = 1 eV on Cr), with Bader's analysis of the density", "program": "our DFT code", "known_error": "In our tests on over 100 crystals, our DFT code's and VASP's mean charges of an element differed by 0.01 e in the median, and by about 0.3 e at most, in perchlorates, where our DFT code's match a calculation with all the electrons."}, "notes": ["Sites are numbered by element in the order of the structure's list, and are given only where an element's atoms differ by 0.05 e or more.", "A Bader charge is not an oxidation state: in a salt it's usually smaller, and in an alloy it also counts how the atoms share the space.", "Our own script averages the atoms' charges, and gives any maximum of the density on a bond between two like atoms of a non-metal or metalloid to those atoms.", "Electrons between the atoms, as in an electride, count as an atom's unless the density has a maximum there.", "The values leave out spin–orbit coupling.", "The remaining notes are on the crystal's structure and ground state.", "A non-collinear magnetic order, of which none was calculated, may be lower.", "The magnetic orders were compared without spin–orbit coupling, which is strong on Re, and can change which is lowest.", "r²SCAN+U can choose the wrong magnetic order, or give one to a crystal that really has none."], "caution": "The crystal's structure or ground state is in some doubt; see the notes after the results.", "values": {"mean_charges_e": {"Cr": 1.92, "Re": 2.51, "O": -1.11}, "charges_of_unlike_sites_e": {"O1": -1.13, "O2": -1.07, "O3": -1.12}, "mean_basin_volumes_Å3": {"Cr": 7.4, "Re": 9.9, "O": 11.1}}, "structure": {"cell": {"a": 9.274, "b": 5.685, "c": 4.685, "beta": 92.22}, "sites": [["Cr", "4i", 0.2378, 0, 0.5077], ["Re", "4g", 0, 0.2772, 0], ["O", "4i", 0.094, 0, 0.8123], ["O", "4i", 0.3828, 0, 0.2138], ["O", "8j", 0.145, 0.2609, 0.2987]], "relaxed_in": "r²SCAN+U (U = 1 eV on Cr)", "starting_structure": "a measured one from the Crystallography Open Database"}, "ground_state": {"method": "r²SCAN+U", "program": "our DFT code", "energy_above_hull_meV_per_atom": 0, "magnetic_order": "antiferromagnetic"}, "notes_on_the_results": {"notes": ["The remaining notes are on the crystal's structure and ground state.", "An atom of Cr has a shortest bond of 1.94 Å, against 1.78 in the starting structure. So it may have ended in a higher spin state than the real crystal's, and then the structure, moments and gap aren't the real one's.", "In its magnetic order, a distortion strains the crystal by up to 0.3% and shifts atoms by up to 0.01 Å, which is averaged out in the structure that is given.", "The crystal comes out as a metal with its U, which suits insulators: a U favours moments, and an order of charges or orbitals that would open a gap can be missed."]}, "run_times": {"this_property": ["Our DFT code, r²SCAN+U single point with Bader charges (24 atoms, 360 k-points, spin-polarised): 1.9 min on 16 vCPUs (AMD EPYC)."]}}